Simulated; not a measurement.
{"formula": "K3PdHS2O6Cl2", "space_group": "Cmc2_1", "property": "Bader charges", "method": {"name": "r²SCAN, with Bader's analysis of the density", "program": "our DFT code", "known_error": "In our tests on over 100 crystals, our DFT code's and VASP's mean charges of an element differed by 0.01 e in the median, and by about 0.3 e at most, in perchlorates, where our DFT code's match a calculation with all the electrons."}, "notes": ["A Bader charge is not an oxidation state: in a salt it's usually smaller, and in an alloy it also counts how the atoms share the space.", "Our own script averages the atoms' charges, and gives any maximum of the density on a bond between two like atoms of a non-metal or metalloid to those atoms.", "The remaining notes are on the crystal's structure and ground state.", "In our tests on compounds of Rh, Ir, Pd, Pt or Au with oxygen or a halogen, the gap in r²SCAN was typically 30 to 50% narrower than HSE06's, which may itself be too wide."], "structure": {"cell": {"a": 15.113, "b": 10.405, "c": 7.034}, "sites": [["K", "4a", 0, 0.1226, 0], ["K", "8b", 0.2232, 0.3571, 0.1813], ["Pd", "4a", 0, 0.2495, 0.5257], ["H", "4a", 0, 0.4924, 0.7517], ["S", "8b", 0.1091, 0.3544, 0.6822], ["Cl", "8b", 0.1119, 0.1191, 0.3752], ["O", "8b", 0.0787, 0.4882, 0.7459], ["O", "8b", 0.1286, 0.2763, 0.8534], ["O", "8b", 0.1897, 0.3745, 0.5691]], "relaxed_in": "r²SCAN", "starting_structure": "a calculated one from the Materials Project"}, "values": {"mean_charges_e": {"K": 0.89, "Pd": 0.43, "H": 0.66, "S": 2.94, "Cl": -0.66, "O": -1.38}, "mean_basin_volumes_Å3": {"K": 20.7, "Pd": 21.4, "H": 1.1, "S": 6.9, "Cl": 34.0, "O": 17.7}}, "ground_state": {"method": "r²SCAN", "program": "our DFT code", "energy_above_hull_meV_per_atom": 62, "magnetic_order": "none"}, "run_times": {"this_property": ["Our DFT code, r²SCAN single point with Bader charges (30 atoms, 72 k-points): 27 s on 16 vCPUs (AMD EPYC)."]}}